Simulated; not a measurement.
{"formula": "KLiTcCl6", "space_group": "P-31c", "property": "relaxed structure and formation energy", "method": {"name": "r²SCAN+rVV10", "program": "dft"}, "notes": ["A learned potential took the relaxation's first steps, and DFT finished it. No distortion of lower symmetry was looked for, except any that an order of spins or orbitals brings, so the crystal may be unstable against one.", "The hull is built from a list of measured and predicted phases of these elements, in the same method. Most of those were relaxed by a learned potential and then loosely by DFT, which in a few left the potential's cell as it was.", "In our tests the cohesive energies of 22 transition metals missed by 0.4 eV per atom on average, and a compound carries its elements' errors in proportion.", "The density takes Tc's mass number as 98.", "The formation energy is relative to bcc K, bcc Li, hcp Tc and Cl₂ molecules.", "Our list of phases has no other structure of this formula, so none was compared.", "Technetium has no stable isotope, so this crystal is radioactive.", "Its gap is called direct or indirect in the zone of the magnetic cell, which is twice as large as the crystal's primitive cell and folds its bands.", "Without a U, the gap in r²SCAN+rVV10 of a compound with moments on an open d shell can be several times too narrow.", "r²SCAN+rVV10 can choose the wrong magnetic order, or give one to a crystal that really has none."], "values": {"formation_energy_eV_per_atom": -1.597, "energy_above_hull_meV_per_atom": 40, "cohesive_energy_eV_per_atom": 3.49, "band_gap_eV": 2.13, "gap_is_direct": false, "least_direct_gap_eV": 2.16, "density_g_per_cm3": 2.51, "volume_Å3_per_atom": 26.24, "magnetic_order": "antiferromagnetic", "kind_of_order_is_decided_in_this_method": true, "net_moment_μB_per_formula_unit": 0.0, "dimensions_of_bonding": 3, "is_polar": false, "nearest_neighbours_Å": {"Tc–Cl": 2.36, "Li–Cl": 2.53, "K–Cl": 3.07}, "neighbours": {"K": "6 Cl at 3.07 Å [KCl₆ octahedron, angles 82 to 98°]", "Li": "6 Cl at 2.53 Å [LiCl₆ octahedron, angles 79 to 95°]", "Tc": "6 Cl at 2.36 Å [TcCl₆ octahedron, angles 86 to 94°]", "Cl": "1 Tc at 2.36 Å, 1 Li at 2.53 Å and 1 K at 3.07 Å"}, "shortest_distances_of_other_pairs_Å": {"Li–Tc": 3.67}, "lowest_mixture_of_other_formulas": [{"formula": "K2TcCl6", "space_group": "Fm-3m", "share_of_atoms": 0.5, "formation_energy_eV_per_atom": -1.712, "structure_is_from": "the Materials Project"}, {"formula": "Li2TcCl6", "space_group": "R-3", "share_of_atoms": 0.5, "formation_energy_eV_per_atom": -1.562, "structure_is_from": "our own calculations"}], "energy_above_that_mixture_meV_per_atom": 40}, "structure": {"cell": {"a": 6.355, "c": 13.505}, "sites": [["K", "2b", 0, 0, 0], ["Li", "2c", "1/3", "2/3", 0.25], ["Tc", "2d", "2/3", "1/3", 0.25], ["Cl", "12i", 0.0196, 0.375, 0.6488]], "relaxed_in": "r²SCAN+rVV10", "before_relaxation": {"source": "a calculated one from the Alexandria database", "space_group": "P-31c", "cell": {"a": 6.511, "c": 13.861}, "sites": [["K", "2b", 0, 0, 0], ["Li", "2c", "1/3", "2/3", 0.25], ["Tc", "2d", "2/3", "1/3", 0.25], ["Cl", "12i", 0.024, 0.3807, 0.6509]]}}, "notes_on_the_results": {"notes": ["Through its 6 Cl, Li shares edges with 3 Tc. Through its 6 Cl, Tc shares edges with 3 Li. That count leaves out K."], "on_the_method": {"known_error": "On compounds with a large volume per atom in our tests, it missed measured formation enthalpies by 0.06 eV per atom and volumes by 1.7% on average. Its competing phases and elements may have used any of our builds. Put on one zero, their energies agreed within 0.13 meV per atom in nine of ten, but about one magnetic run in fifty ended in another state."}}, "run_times": {"relaxation_and_ground_state": ["The learned potential PET-MAD, first guess at the structure, which DFT may not use (18 atoms): 15 s on 4 vCPUs (AMD EPYC).", "r²SCAN+rVV10 single point, 4 runs (18 atoms, 32 k-points): from 11 s (light settings) to 43 s (spin-polarised, light settings) on 4 vCPUs (Intel Xeon), summing to 1.9 min.", "r²SCAN+rVV10 single point, 6 runs (spin-polarised): from 9 s (36 atoms, 16 k-points, light settings) to 54 s (36 atoms, 54 k-points) on 16 vCPUs, summing to 2.2 min.", "r²SCAN+rVV10 relaxation (18 atoms, 32 k-points, spin-polarised, 5 steps): 11 s on 16 vCPUs (Intel Xeon).", "r²SCAN+rVV10 single point with band energies, 2 runs (36 atoms, 54 k-points, spin-polarised): 2.1 min (bands at 47 k-points) and 2.8 min (bands at 41 k-points) on 16 vCPUs (Intel Xeon).", "Together these used 2.1 vCPU-hours."]}}